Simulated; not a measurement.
{"formula": "V12CoAl3", "space_group": "Pmmm", "property": "surface energy and work function", "of": {"face": "(0 0 1)", "terminations": ["half a plane of V, with V2Al at 1.18 Å beneath it as cut", "half a plane of V, with V2Al at 1.26 Å and V at 2.53 Å beneath it as cut"]}, "method": {"name": "r²SCAN on a slab", "program": "dft", "known_error": "In our r²SCAN tests on four faces of Fe and Ni, work functions were 0.25 to 1.0 eV too low, and Fe's mean surface energy matched measurement; other magnets' are untested."}, "notes": ["The surface stress is rough: in our test on one face of a metal, it went from 0.8 to 1.9 N/m with the mesh and the thickness.", "The moments are sizes, for each element's outermost atoms, however deep those lie. Each is within a sphere whose radius is about 0.4 of its atom's shortest bond, so a change in that bond at the face changes the value by that alone.", "The cut leaves half of one plane on each side, and a face that ends in a whole plane can have very different values.", "The cut breaks 40.4 V–V (2.41 to 3.01 Å) and 26.9 V–Al (2.62 to 2.72 Å) bonds per nm², for the two new faces together.", "The slab's two sides differ, so its energy and stress are their means, and any pair of numbers is in the order of the terminations.", "The slab is bare and stoichiometric. A learned potential (PET-OMat) chose its cut and starting positions, from which r²SCAN relaxed it, with its middle held. A reconstruction may have been missed, and no other thickness was tried.", "The remaining notes are on the crystal's structure and ground state.", "r²SCAN puts the magnetic metals Cr, Fe and Co too low in energy beside many of their compounds, so one that has been made can seem unstable, most of all where that element is among its competing phases."], "caution": "Some of these results are doubtful; see the notes after them.", "values": {"mean_surface_energy_J_per_m2": 2.39, "work_function_eV": [3.9, 3.87], "mean_tensile_surface_stress_averaged_over_directions_N_per_m": 1.2, "outer_atoms_move_out_from_slab_middle_A": [{"V": 0.06}, {"V": -0.04}], "moment_within_spheres_of_topmost_atoms_μB": [{"V": 2.1}, {"V": 2.15}], "their_moment_within_spheres_in_the_crystal_μB": [{"V": 0.0}, {"V": 0.0}]}, "structure": {"cell": {"a": 4.72, "b": 4.719, "c": 9.535}, "sites": [["V", "2m", 0, 0.2559, 0], ["V", "2n", 0, 0.2386, 0.5], ["V", "2s", 0.5, 0, 0.1145], ["V", "2s", 0.5, 0, 0.3675], ["V", "4x", 0.257, 0.5, 0.2417], ["Co", "1f", 0.5, 0.5, 0], ["Al", "1h", 0.5, 0.5, 0.5], ["Al", "2q", 0, 0, 0.2489]], "relaxed_in": "r²SCAN", "starting_structure": "a calculated one from the Alexandria database", "slab": {"atoms": 64, "thickness_A": 19.1, "surface_cell": {"a": 6.67, "b": 6.67, "gamma": 90.0}}}, "ground_state": {"method": "r²SCAN", "program": "dft", "energy_above_hull_meV_per_atom": 79, "magnetic_order": "antiferromagnetic", "kind_of_order_is_decided_in_this_method": false}, "notes_on_the_results": {"notes": ["Those differ slightly, which adds to the error of any difference between the runs, and can by itself fail a check.", "The slab was started in the crystal's magnetic order, and no other was tried, but the spins of some V atoms near a face turned over.", "Another cut of this face, which the learned potential puts about as low or lower, wasn't calculated to the end or failed a check.", "The remaining notes are on the crystal's structure and ground state.", "The magnetic order is undecided, since the lowest states are too close to rank with confidence. DFT often gives a metal weak moments that the real one lacks, so this one's may not be real."]}, "run_times": {"this_property": ["The learned potential PET-OMat, first guess at the structure, which DFT may not use (16 atoms): 7 s on 4 vCPUs (AMD EPYC).", "The learned potential PET-OMat, screening and relaxations of candidate slabs, 3 runs (at most 96 atoms): from 63 s (1 face) to 3.2 min (15 faces) on 16 vCPUs, summing to 5.4 min.", "r²SCAN relaxation in a fixed cell, with its SCF unconverged, 6 runs (spin-polarised, cell with vacuum): from 32 min (32 atoms, 64 k-points, 3 steps) to 4.3 h (96 atoms, 16 k-points) on 16 vCPUs, summing to 15 h.", "r²SCAN relaxation in a fixed cell, 2 runs (spin-polarised, cell with vacuum): 2.1 h (32 atoms, 64 k-points, 5 steps) and 4.2 h (48 atoms, 32 k-points, 8 steps) on 32 vCPUs (Intel Xeon).", "r²SCAN single point, 8 runs (spin-polarised): from 62 s (16 atoms, 1,008 k-points) to 25 min (64 atoms, 81 k-points, cell with vacuum) on 16 vCPUs, summing to 64 min.", "r²SCAN relaxation in a fixed cell, 2 runs (spin-polarised, cell with vacuum): 4.1 min (48 atoms, 32 k-points, 9 steps) and 12 min (64 atoms, 36 k-points, 5 steps) on 16 vCPUs (AMD EPYC).", "r²SCAN relaxation in a fixed cell, out of memory, 2 runs (96 atoms, 16 k-points, spin-polarised, cell with vacuum): 5 to 10 s each on 32 vCPUs (Intel Xeon).", "Together these used 463 vCPU-hours.", "These runs were for 6 cuts of its faces together."]}}